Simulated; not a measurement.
{"formula": "RbCuScSe3", "space_group": "P2_1/m", "property": "plasma frequency and Fermi velocity", "method": {"name": "r²SCAN+rVV10", "program": "The DFT code and BoltzTraP2 26.3.1", "known_error": "In our tests on 28 metals, its plasma frequencies missed the measured ones by 13% in the median and were mostly too high, most of all in the magnets Fe and FeSn, at 1.7 and 2.6 times the measured."}, "notes": ["BoltzTraP2 interpolated the bands from 511 irreducible k-points. The sums over the Fermi surface are at 300 K, without spin–orbit coupling. The plasma frequency is Drude's, unscreened. All electrons are taken to have one mean free path λ, which isn't calculated. Correlations that make electrons heavier are left out."], "structure": {"cell": {"a": 9.147, "b": 3.845, "c": 9.649, "beta": 113.74}, "sites": [["Rb", "2e", 0.2177, 0.25, 0.2451], ["Cu", "2e", 0.0804, 0.25, 0.599], ["Sc", "2e", 0.675, 0.25, 0.1423], ["Se", "2e", 0.1206, 0.25, 0.8602], ["Se", "2e", 0.5252, 0.25, 0.8402], ["Se", "2e", 0.7924, 0.25, 0.4569]], "relaxed_in": "r²SCAN+rVV10", "starting_structure": "a calculated one from the Alexandria database"}, "values": {"plasma_frequency_eV": 1.91, "rms_fermi_velocity_1e5_m_per_s": 2.82, "resistivity_times_mean_free_path_1e-16_ohm_m2": 42.8, "lowest_plasma_frequency_eV": 0.23, "highest_plasma_frequency_eV": 2.71, "resistivity_times_mean_free_path_along_best_axis_1e-16_ohm_m2": 22.0, "resistivity_times_mean_free_path_along_worst_axis_1e-16_ohm_m2": null}, "ground_state": {"method": "r²SCAN+rVV10", "program": "dft", "energy_above_hull_meV_per_atom": 20, "magnetic_order": "none"}, "notes_on_the_results": {"notes": ["The plasma frequency is 2.71 eV along b, 1.88 along [101] and 0.23 at 4° from [10−1], with a root mean square of 1.91. On their own k-mesh, these sums have 0.45 states per eV and atom at the Fermi level.", "The resistivity times λ is 22.0 × 10⁻¹⁶ Ω m² along b, 41.5 along [101] and 2300 at 4° from [10−1], with a harmonic mean of 42.8. A product of over 999 isn't given as a value, since it is only rough, and the k-mesh's noise can make it far too low."]}, "run_times": {"this_property": ["r²SCAN+rVV10 single point with band energies, 5 runs (12 atoms, 144 k-points): from 13 s (bands at 198 k-points) to 67 s (bands at 511 k-points) on 16 vCPUs, summing to 2.5 min.", "BoltzTraP2, band interpolation and Boltzmann transport, 3 runs (12 atoms, 7 bands): from 2 s (72 irreducible k-points) to 3 s (511 irreducible k-points) on 4 vCPUs (Intel Xeon), summing to 7 s.", "Together these used 41 vCPU-minutes."]}}